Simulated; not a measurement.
{"formula": "Tl2Te3", "space_group": "Cc", "property": "an insulator's gap by self-consistent GW, with excitons in the screening", "method": {"name": "QSGW with the vertex, starting from the crystal as relaxed in r²SCAN+rVV10", "program": "VASP 6.6.1; our DFT code", "as_run": ["QSGW with the vertex, by VASP on top of our DFT code's G₀W₀, on the structure that r²SCAN+rVV10 relaxed in our DFT code, without spin–orbit coupling or phonons. Starting from HSE06, the levels and orbitals are iterated in both G and the screening, first plainly and then with the attraction between electrons and holes in the screening."], "by_quantity": ["band gap, least direct gap: QSGW with the vertex"], "in_general": "Quasiparticle self-consistent GW, with a vertex that adds the attraction between electrons and holes to its screening, and so removes most of plain QSGW's excess. A like method missed measured gaps by 0.3 eV on average over 101 crystals (Großmann and colleagues, 2025). Spin–orbit coupling and phonons, which both narrow gaps, are left out. Our DFT code calculates the first step and VASP the further cycles. Our own scripts extrapolate the first step in plane waves and k-points, add the cycles' change, corrected for their coarse mesh, and interpolate onto denser bands."}, "notes": ["QSGW with the vertex, by VASP on top of our DFT code's G₀W₀, on the structure that r²SCAN+rVV10 relaxed in our DFT code, without spin–orbit coupling or phonons. Starting from HSE06, the levels and orbitals are iterated in both G and the screening, first plainly and then with the attraction between electrons and holes in the screening.", "The attraction between electrons and holes makes the electrons screen more strongly, and that is what narrows the gap."], "values": {"band_gap_by_QSGW_with_the_vertex_in_eV": 0.73, "least_direct_gap_by_QSGW_with_the_vertex_in_eV": 1.14}, "structure": {"cell": {"a": 12.005, "b": 6.732, "c": 10.298, "beta": 123}, "sites": [["Tl", "4a", 0, 0.0127, 0], ["Tl", "4a", 0.0747, 0.4112, 0.7403], ["Te", "4a", 0.266, 0.2326, 0.5206], ["Te", "4a", 0.2852, 0.3537, 0.1375], ["Te", "4a", 0.3308, 0.0511, 0.8013]], "relaxed_in": "r²SCAN+rVV10", "starting_structure": "a calculated one from the Materials Project"}, "notes_on_the_results": {"notes": ["Band gap by QSGW with the vertex: 0.73 eV, indirect, from a point near k = (0.42, 0, −0.56) to a point near k = (0, 0.44, 0). The least direct gap is 1.14 eV, at a point near k = (0.15, 0.54, −0.01). Here k is in the reciprocal axes of the conventional cell.", "Between the two edge states HSE06 gives a gap of 0.74 eV, one step of GW from it gives 0.80, QSGW gives 0.84 and QSGW with the vertex gives 0.73.", "Spin–orbit coupling narrows r²SCAN's gap by 0.18 eV, which isn't included."], "on_the_method": {"caveats": ["The vertex's step is from 4 k-points, with 44 filled bands and 56 empty ones. The numerical error is about ±0.13 eV, its largest part from the first step's extrapolations."], "uncertainty_of_the_calculation": {"band gap": "0.13 eV"}}}, "run_times": {"this_calculation": ["Our DFT code, G₀W₀@HSE06 quasiparticle energies with their ground state, 2 runs (10 atoms, 867 bands, 100 eV screening cutoff): 41 s (9 k-points) and 69 s (18 k-points) on 16 vCPUs.", "Our DFT code, G₀W₀@r²SCAN quasiparticle energies with their ground state, 2 runs (10 atoms, 4 k-points): 13 s (867 bands, 100 eV screening cutoff) and 27 s (943 bands, 105 eV screening cutoff) on 4 vCPUs (AMD EPYC).", "Our DFT code, G₀W₀@r²SCAN quasiparticle energies with their ground state (10 atoms, 4 k-points, 1,770 bands, 165 eV screening cutoff): 29 s on 16 vCPUs (Intel Xeon).", "Our DFT code, G₀W₀@r²SCAN quasiparticle energies with their ground state (10 atoms, 4 k-points, 3,413 bands, 260 eV screening cutoff): 81 s on 60 vCPUs (AMD EPYC).", "Our DFT code, r²SCAN+rVV10 single point with band energies (10 atoms, 60 k-points, bands at 8 k-points): 19 s on 4 vCPUs (Intel Xeon 6975P-C).", "Our DFT code, r²SCAN single point, 2 runs (10 atoms): 9 s (36 k-points) and 28 s (108 k-points) on 4 vCPUs (Intel Xeon 6975P-C).", "Our DFT code, r²SCAN single point with band energies, 5 runs (10 atoms, 60 k-points): from 12 s (bands at 4 k-points) to 70 s (bands at 115 k-points) on 4 vCPUs, summing to 2.6 min.", "Our DFT code, r²SCAN+SOC single point with band energies (10 atoms, 48 k-points, with a search for the band edges over many further k-points): 4 s on one H100 GPU."]}}